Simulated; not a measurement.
{"formula": "Ag3SbI2F6", "space_group": "C2/m", "property": "spin–orbit splittings at the band edges", "method": {"name": "r²SCAN with spin–orbit coupling", "program": "dft", "known_error": "In our tests on 11 semiconductors with no atom heavier than tellurium, r²SCAN's split-off energies were typically 5% under the measured ones (in Carrier and Wei, arXiv:cond-mat/0403409), while its gaps are usually too narrow, and its spin splittings have had only one test against measurement (Sakano et al., arXiv:1205.3005)."}, "notes": ["The bands, and so the gap, were made self-consistent with spin–orbit coupling, with no atom moved.", "The crystal has an inversion, which with time reversal keeps every level twofold, so no band's spins are split.", "Coordinates of k are in the reciprocal axes of the conventional cell.", "The remaining notes are on the crystal's structure and ground state.", "r²SCAN puts Cu's and Ag's filled d levels too high, so such a compound's gap is typically 1 to 2 eV too narrow, and can close."], "values": {"r²SCAN_gap_without_the_coupling_eV": 2.1, "r²SCAN_gap_with_the_coupling_eV": 2.06, "valence_top_at": "zone-boundary point k = (1, 0, −0.5)", "conduction_bottom_at": "Γ", "valence_spin_splitting_meV": 0, "valence_spin_splitting_coefficient_α_eV_Å": 0, "conduction_spin_splitting_meV": 0, "conduction_spin_splitting_coefficient_α_eV_Å": 0}, "structure": {"cell": {"a": 14.127, "b": 7.337, "c": 4.874, "beta": 92.77}, "sites": [["Ag", "2a", 0, 0, 0], ["Ag", "4f", 0.25, 0.25, 0.5], ["Sb", "2d", 0, 0.5, 0.5], ["I", "4i", 0.1893, 0, 0.1224], ["F", "4i", 0.3896, 0, 0.7076], ["F", "8j", 0.0561, 0.315, 0.7271]], "relaxed_in": "r²SCAN", "starting_structure": "a calculated one from the Alexandria database"}, "ground_state": {"method": "r²SCAN", "program": "dft", "energy_above_hull_meV_per_atom": 0, "magnetic_order": "none"}, "notes_on_the_results": {"notes": ["Without the coupling, neither edge is a threefold level that lies clear of the other bands, so no split-off energy is given."]}, "run_times": {"this_property": ["r²SCAN+SOC single point with band energies (12 atoms, 36 k-points, with a search for the band edges over many further k-points): 24 s on 16 vCPUs (Intel Xeon)."]}}